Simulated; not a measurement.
{"series": "XPS lines: interstitial O in a stack of amorphous Al₂O₃ on amorphous InGaZnO₄, by its depth at interface 1, amorphous InGaZnO₄ under amorphous Al₂O₃", "what_changes": "its depth. The atom with the hole differs too, as each member says", "about": "These values are gathered from the members' own records, and the series may have further members that aren't given here. A pair of members is compared in the methods that have both. The methods disagree on it if two put it in opposite orders, each by more than any stated margin, and it's otherwise too close to tell if one is within that margin. Signs are counted likewise. A percentage is null where the mean size is within the margin. Agreement between methods doesn't show that they're right.", "quantities": [{"quantity": "the change that the defect makes in an atom's O 1s binding energy, in eV, with the defect in charge −2", "methods_and_checks": ["XPS binding energies by ΔSCF in VASP 6.6.1, with plane waves to 420 eV and PAW potentials, in the screened hybrid HSE06, the meta-GGA r²SCAN and the GGA PBEsol, each self-consistent. A binding energy is the total energy with one core electron taken from one atom, less the ground state's, with the atoms held. The valence electrons relax about the hole. The hole is spherical and has no spin, and the other core electrons are frozen, so there are no multiplets, spin–orbit splittings, satellites or widths. The structures were relaxed beforehand in our DFT code's HSE06. The runs have the one k-point (¼, ¼, ¼). The electron leaves the cell, and the hole's periodic images are removed by this study's own solution of Komsa and Pasquarello's model, with the layers' calculated optical permittivities. That leaves a lone hole at its nearest interface, with the thick layer on each side going on for ever, and with any layer of under 8.5 Å between them as it is. No layer has free carriers. The defect has the lowest form that a search found near its site, from starts that were built by rule or proposed by learned potentials. It's named as it was built, and its bonds show what it became. Only a few of the added and near atoms have a hole. Most near ones were picked for a bond to an added atom or for the largest change of their potential in our DFT code, so they aren't typical. Each charge has the spin that a search for lower electronic states found in our DFT code, and keeps it with the hole. Of the charges that stayed at the defect, those given are up to three that HSE06 has lowest as the Fermi level crosses the upper half of the gap of amorphous InGaZnO₄, with the one at its top, and the neutral one of a bare O vacancy. None under −4 was tried, and those over +4 only for some impurities and added protons. The defect's own images are removed by that model too, with static permittivities, and its cell is lined up with the clean stack at the far atoms. Each binding energy is calculated as a difference from the same line in a gas, and put on an absolute scale by the measured O 1s at 539.9 eV in H₂O (as given in Huang, J. Chem. Theory Comput., 20, 7990, 2024). A shift uses no measured value. The valence edge of amorphous InGaZnO₄ is its bulk's, at the layer's middle in the clean stack, in each functional's own bands, and a crystal's includes spin–orbit coupling. Its distance from this cell's last filled level is our DFT code's, with r²SCAN's for PBEsol. A measurement from the Fermi level is higher by that level's height over the edge. Against measurements, this study's HSE06 values (r²SCAN's at metals) were off on average by 0.32 eV (28.4%) in 55 shifts of atoms at interfaces or defects (with the right sign in 50 of the 51 of 0.3 eV or more), 0.33 eV (12.1%) in 16 shifts between layers (with the right sign in 16 of the 16 of 0.3 eV or more) and 0.42 eV (42% of a typical shift of 1 eV) in 38 lines counted from another element's or from a metal's Fermi level. Our marks are 25% with nine right signs in ten for each of the first two groups, and 0.5 eV for the third. By those, the first misses. Without GeO₂'s values, whose miss led us to change Ge's PAW file, the first group was 0.29 eV (26.6%) off, and the first misses. 49 more measured values have no calculated one. A measured peak's assignment to a bonding is itself often inferred, and some were measured on another shell, as Ga's and Ge's 3d. Of the shifts in the first two groups, O's 12 were 0.50 eV (32.1%) off. As a test of the frozen core, HSE06's shifts between gas molecules were set against all-electron ΔSCF in PySCF: O 1s was, on average over 15 shifts, 0.02 eV (1%) off. Each value is one atom's, in one small model, and atoms of one bonding differ by a few tenths of an eV in a glass. The core is frozen but for the hole."], "members": [{"member": "interstitial O, 3.3 Å into the amorphous Al₂O₃ from interface 1: O122, 0.0 Å from the defect's centre, with bonds to four Al", "note": "With the defect in charge −2, the added atom has displaced one of the stack's own, which leaves O122 as the interstitial, and the place and centre given are O122's; O122 lies 2.0 Å from its own site in the clean stack; 17 bonds beyond the defect's own atoms have formed or broken, so the changes include a rearrangement of the stack."}, {"member": "interstitial O, 6.4 Å into the amorphous InGaZnO₄ from interface 2: O243, 2.9 Å from the defect's centre, with bonds to one Ga, one In and one Zn", "note": "With the defect in charge −2, 8 bonds beyond the defect's own atoms have formed or broken, so the changes include a rearrangement of the stack.", "HSE06": -0.98, "r²SCAN": -0.94, "PBEsol": -0.88}]}]}